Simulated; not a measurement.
{"formula": "LaCe3Y2N6", "space_group": "C2/m", "property": "magnetic ground state among collinear orders", "method": {"name": "r²SCAN", "program": "dft", "known_error": "On compounds of Ce, Yb and the actinides in our tests, it told rightly whether a magnet has a net moment or is an antiferromagnet in 29 of 41, and gave moments to 30 of 43 that have no magnetic order. Its competing phases and elements may have used any of our builds. Put on one zero, their energies agreed within 0.13 meV per atom in nine of ten, but about one magnetic run in fifty ended in another state."}, "notes": ["The moments are spins alone, and a site's is that within a sphere whose radius is about 0.4 of its atom's shortest bond.", "A label such as Ce1 counts that element's sites, in the structure's order.", "r²SCAN leaves the 4f electron of trivalent Ce at the Fermi level, which can make an insulator a metal. A partly filled 4f shell has several states in r²SCAN, and a calculation can end in one that is up to 0.1 eV per atom above the lowest.", "r²SCAN can give a metal moments that are too large, or that the real one lacks, and can choose the wrong order.", "The moment on Ce is the spin alone, without the orbital moment, which opposes the spin and is usually larger."], "caution": "Some of these results are doubtful; see the notes after them.", "values": {"magnetic_order": "antiferromagnetic", "kind_of_order_is_decided_in_this_method": false, "net_moment_μB_per_formula_unit": 0.0, "site_moments_μB": {"Ce1": [0.52, -0.52], "Ce2": [0.53, -0.53], "N1": [0.03, -0.03]}, "list_of_orders": [{"order": "the ground state's order (spins opposed in none of the Ce2–Ce2 pairs at 3.57 Å, none of the Ce1–Ce2 pairs at 3.58 Å, all of the Ce2–Ce2 pairs at 6.18 Å, all of the Ce1–Ce1 pairs at 6.18 Å, none at 6.20 Å and none of the Ce2–Ce2 pairs at 6.20 Å)", "energy_meV_per_magnetic_atom": -3.6}, {"order": "parallel spins", "energy_meV_per_magnetic_atom": 0}, {"order": "spins opposed in half of the Ce2–Ce2 pairs at 3.57 Å, 1/3 of the Ce1–Ce2 pairs at 3.58 Å, 1/4 of the Ce2–Ce2 pairs at 6.18 Å, none of the Ce1–Ce1 pairs at 6.18 Å, 2/3 at 6.20 Å and 2/3 of the Ce2–Ce2 pairs at 6.20 Å", "energy_meV_per_magnetic_atom": 8.9}, {"order": "spins opposed in all of the Ce2–Ce2 pairs at 3.57 Å, 1/3 of the Ce1–Ce2 pairs at 3.58 Å, half of the Ce2–Ce2 pairs at 6.18 Å, all of the Ce1–Ce1 pairs at 6.18 Å, 2/3 at 6.20 Å and 2/3 of the Ce2–Ce2 pairs at 6.20 Å", "energy_meV_per_magnetic_atom": 10.2}]}, "structure": {"cell": {"a": 6.196, "b": 10.73, "c": 6.179, "beta": 109.47}, "sites": [["La", "2a", 0, 0, 0], ["Ce", "2d", 0, 0.5, 0.5], ["Ce", "4h", 0, 0.1675, 0.5], ["Y", "4g", 0, 0.3336, 0], ["N", "4i", 0.2654, 0, 0.7503], ["N", "8j", 0.2417, 0.326, 0.7474]], "relaxed_in": "r²SCAN", "starting_structure": "a calculated one from the Alexandria database"}, "ground_state": {"method": "r²SCAN", "program": "dft", "energy_above_hull_meV_per_atom": 23}, "notes_on_the_results": {"notes": ["By their coarse meshes of k-points, the list's energies can be several meV off.", "The magnetic order is undecided, since the lowest states are too close to rank with confidence. One of them has a net moment of 2.0 μB per formula unit, and the values are for another. Spins are parallel out to 3.59 Å, and opposed in all of the Ce2–Ce2 pairs at 6.18 Å and in all of the Ce1–Ce1 pairs at 6.18 Å. The spins form alternating (001) layers, 5.8 Å apart.", "This is the lowest state found from 16 collinear starts. The list's distances and energies, per Ce, are from rougher runs with fewer k-points, on the structure relaxed from parallel spins. With the full k-points, and relaxed only where that promised a gain, this state lies 2.6 meV per Ce below parallel spins. Relaxing this order promised next to no gain, so its structure is the one to which the parallel start relaxed. The list leaves out further states, from +9.4 up."]}}